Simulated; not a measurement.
{"formula": "Bi6CoO8(SO4)2", "space_group": "C2", "property": "refractive index and optical absorption", "method": {"name": "r²SCAN+U by independent particles, moved to HSE06's gap, without excitons, local fields, phonons or spin–orbit coupling", "program": "dft", "known_error": "We have no test on magnets, and in our tests on 54 other crystals with direct gaps over 1.2 eV, it missed the refractive index measured below the gap by 3% on average."}, "notes": ["In a magnet one shift for all transitions is crude, and those within an ion's own shell, which colour many such crystals, are missing. If p, d or f levels of Bi form a band edge, spin–orbit coupling mixes them, which can brighten a weak or forbidden transition, though not one that parity forbids, and can shrink the spread between polarisations.", "Spin–orbit coupling, which is left out, narrows the band gap by an estimated 0.31 eV, and may move the onsets by as much.", "The onsets share the error of HSE06's gap. In our tests on 44 magnetic insulators of 3d metals, HSE06 missed the measured gap, mostly an edge of absorption, by 0.7 eV on average, and was usually too wide.", "Coordinates of k are in the reciprocal axes of the conventional cell.", "The remaining notes are on the crystal's structure and ground state.", "In our tests on oxides, the gap in r²SCAN with a U missed measured ones by 0.5 eV on average, and was about as often too wide as too narrow.", "With spin–orbit coupling a gap in r²SCAN+U is usually too narrow, so it needn't be nearer the real one than the gap without.", "r²SCAN+U can choose the wrong magnetic order, or give one to a crystal that really has none."], "caution": "The crystal's structure or ground state is in some doubt; see the notes after the results.", "structure": {"cell": {"a": 15.321, "b": 5.597, "c": 11.209, "beta": 131.02}, "sites": [["Bi", "4c", 0.0212, -0.005, 0.6934], ["Bi", "4c", 0.1541, 0.5, 0.6459], ["Bi", "4c", 0.1601, 0.5781, 0.994], ["Co", "2a", 0, 0.0243, 0], ["S", "4c", 0.1496, 0.4605, 0.2886], ["O", "2b", 0, 0.2697, 0.5], ["O", "2b", 0, 0.7502, 0.5], ["O", "4c", 0.0695, 0.4873, 0.3197], ["O", "4c", 0.0911, 0.9277, 0.9465], ["O", "4c", 0.1187, 0.237, 0.1945], ["O", "4c", 0.1325, 0.6675, 0.1912], ["O", "4c", 0.163, 0.7271, 0.813], ["O", "4c", 0.1727, 0.2308, 0.8156], ["O", "4c", 0.2294, 0.9442, 0.5659]], "relaxed_in": "r²SCAN+U (U = 2.3 eV on Co)", "starting_structure": "a calculated one from the Materials Project"}, "values": {"refractive_index_at_long_wavelengths": 2.07, "electronic_permittivity": 4.3, "refractive_index_at_589_nm": 2.13, "refractive_index_at_589_nm_by_polarisation": {"at 7° from a": 2.07, "along b": 2.13, "nearly perpendicular to the ab plane": 2.18}, "birefringence_at_long_wavelengths": 0.099, "birefringence_at_589_nm": 0.11, "abbe_number": 27, "onset_of_direct_absorption_at_1_per_μm_eV": 4.23, "onset_above_band_gap_eV": 0.72, "onset_of_direct_absorption_at_10_per_μm_eV": 5.11, "direct_absorption_at_589_nm_per_μm": 0, "efficiency_of_an_ideal_solar_cell_0.5_μm_thick_by_direct_absorption_percent": 0.2}, "ground_state": {"method": "r²SCAN+U", "program": "dft", "energy_above_hull_meV_per_atom": 0, "magnetic_order": "ferromagnetic", "kind_of_order_is_decided_in_this_method": false}, "notes_on_the_results": {"notes": ["Every transition is moved up by 0.74 eV, which makes the least direct gap 3.61 eV, as in HSE06. The band gap in HSE06 is 3.51 eV, and without phonons nothing is absorbed between the two.", "The transition across r²SCAN+U's least direct gap, at a point near k = (0.64, 0, −0.33), is weak: its Kane energy 2|p|²/m is 0.11 eV, as a mean over polarisations. The first transition at that point whose mean Kane energy is 1 eV or more lies 1.82 eV higher.", "Direct absorption that is under 1 per μm, but can still matter in a thick piece, begins at the least direct gap of 3.61 eV.", "Some polarisation reaches 1 per μm at 4.20 eV, and at 4.46 eV all of them do, a spread of 0.26 eV. The first polarisation lies at 15° from c and the last along b, 90° apart.", "Up to 11 eV, the mean ε₂, smoothed, has peaks of 5.7 at 6.5 eV and 6.5 at 8.5 eV.", "The remaining notes are on the crystal's structure and ground state.", "The magnetic order is undecided, since the lowest states are too close to rank with confidence."]}, "run_times": {"this_property": ["HSE06 single point with band energies (25 atoms, 24 k-points, bands at 3 k-points, spin-polarised): 2.2 min on 16 vCPUs (AMD EPYC).", "r²SCAN+U single point with independent-particle optics, 2 runs (25 atoms, 144 k-points, spin-polarised): 1.9 min (1 k-point for the optics, 45 empty bands) and 14 min (82 empty bands) on 16 vCPUs (AMD EPYC).", "Together these used 4.9 vCPU-hours."]}}